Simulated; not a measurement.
{"material": "amorphous SiO₂/largely crystalline HfO₂ with an oxide layer of 50% B and 50% Pa, at 3.6×10¹⁴ cations/cm²", "family": "thinner and thicker dipole layers between amorphous silica and largely crystalline hafnia", "design": {"dopant": "Pa", "codopant": "B", "share": 50, "cations": 4}, "added_cations_1e14_per_cm2": {"B": 1.81, "Pa": 1.81}, "method": "Learned potentials made this structure. NEP89 quenched the two films, and PET-MAD relaxed them, and then, with every mass set to 25 u, melted the middle of the stack at 5000 K, held it at 3200 K for 4.5 ps, cooled it to 1400 K in 9 ps and then to 100 K, and relaxed it. r²SCAN at 500 eV (PAW, Γ point, dipole correction) then relaxed it for up to 12 steps, towards 0.12 eV/Å. Atoms tagged 0 stayed where the potentials put them, and those tagged 2 moved as one body. The undoped stacks' and crystalline oxides' values were calculated beforehand in the DFT code, with the same PAW files. A threshold shift is the vacuum step of a blank, which is the same stack with a layer of HfO₂, less this stack's. The blank's layer has as many cations as this one. What HSE06 adds to the blank is taken from a blank with eight. No cell was tested for whether bonds still join the silica to the hafnia.", "check_against_measurements": "At this dose the method failed its check. With La, Al and Y, mean shifts from the blank were 0.165 V off, where predicting no shift gives 0.166, though the three came out in the measured order. From the stack with no layer, which wasn't the check's zero, they were 0.05 V off. The measured values were interpolated or scaled from other doses, and the other elements and quantities are unchecked at this one. No measured shift was compared for B. No measured shift was compared for Pa.", "limits": "There is no silicon channel, gate metal or fixed charge, and the layer was put at the interface by hand. The potentials have no explicit long-range electrostatics. PET-MAD's energies favour large dipoles more than r²SCAN's do, so it probably exaggerates differences between layers. The slab's free faces can set its gap. The melt's height is fixed by an assumed volume for each oxide, which the added thickness mostly repeats.", "note": "This is one small glass. Its step scatters from glass to glass by 0.6 to 1.2 V, depending on the layer, so only the mean of many is a prediction. A state's shares are as the DFT code divides it among the atoms, and another division would give other shares.", "zero_of_the_shifts": "The blank only adds HfO₂ to HfO₂, which should shift nothing, yet its vacuum step lies 0.21 ± 0.05 V from that of the stack with no layer, for an unknown cause. So the zero of these shifts is unsure by about that much, and those from the blank were mostly more negative than the measured ones.", "threshold_shift_of_all_cells_V": {"mean": -0.231, "standard_error": 0.065, "cells": 126, "mean_from_the_stack_with_no_layer": -0.014}, "r2SCAN": {"vacuum_step_hafnia_less_silica_eV": -2.079, "slab_gap_eV": 3.114, "highest_filled_state_shares": {"O": 0.8, "Si": 0.01, "Hf": 0.01, "B": 0.0, "Pa": 0.18}, "lowest_empty_state_shares": {"O": 0.09, "Si": 0.0, "Hf": 0.01, "B": 0.0, "Pa": 0.9}, "threshold_shift_V": 1.12, "largest_force_left_eV_per_angstrom": 0.432, "dopants": {"B": {"effective_coordination_number": 2.97, "oxygen_bond_angstrom": 1.373, "share_of_its_oxygens_on_Si": 0.4, "share_of_its_oxygens_on_Hf": 0.4}, "Pa": {"effective_coordination_number": 4.03, "oxygen_bond_angstrom": 2.093, "share_of_its_oxygens_on_Si": 0.11, "share_of_its_oxygens_on_Hf": 0.78}}, "Si_O_Si_bridges": 44, "oxygens_on_one_Si": 8, "O_O_bonds": 0}, "structure_from_the_learned_potentials": {"cell_angstrom": [10.5, 10.5, 28.0], "elements": "O O O Si O O Si Si O O O O O O Si O O Si Si O O O Si O O Si Si Si Si O O O Si Si O O O O O O O O O Si O Si O O O O O O Si Si Si O Si O Si O Si O O Si O Si Si O O O O O O O Hf O O O Hf O O O Hf O O O O Hf Hf Hf O Hf Hf Hf O Hf Hf O Hf O Hf Hf O O O Hf Hf O O O O O Hf O O O Hf O O O Hf Hf O Hf O Hf Hf O O O O O O O O O Hf O O O O O O O B O O O O O B O O O Pa Pa", "tags": "001010111011001110000110000011110101011110001100110011000111111100001100212122211211121222112121112111212212211112122212222121111112221122221212111111111111", "positions_angstrom": [[1.993, 1.491, 8.932], [4.124, 2.274, 7.535], [2.27, 8.524, 12.325], [9.264, 4.665, 6.01], [8.882, 9.312, 10.306], [5.684, 2.677, 5.503], [4.576, 9.931, 9.599], [3.634, 3.834, 11.335], [7.772, 1.085, 10.127], [8.797, 4.752, 7.565], [7.657, 7.966, 12.073], [0.859, 5.825, 9.915], [2.145, 7.383, 7.995], [10.11, 0.345, 8.687], [6.361, 5.089, 10.715], [10.011, 9.344, 12.76], [3.455, 3.565, 9.76], [0.971, 0.713, 7.924], [4.201, 2.12, 5.929], [4.209, 0.537, 5.567], [8.827, 8.846, 6.02], [3.532, 2.446, 12.179], [8.633, 0.005, 9.259], [0.707, 1.694, 6.642], [6.186, 9.282, 6.0], [2.077, 8.446, 6.762], [9.853, 7.606, 6.33], [4.667, 9.713, 6.388], [4.534, 1.168, 11.954], [5.14, 7.69, 12.58], [7.717, 4.829, 11.594], [6.564, 4.459, 9.232], [0.854, 7.152, 8.96], [8.913, 3.756, 11.318], [7.365, 2.613, 7.634], [6.16, 6.639, 10.402], [4.688, 10.034, 7.976], [3.168, 9.233, 9.945], [0.611, 6.411, 12.672], [0.813, 8.31, 10.064], [1.077, 0.011, 11.328], [10.065, 7.369, 7.956], [2.804, 2.816, 5.356], [7.881, 3.848, 8.552], [4.509, 0.87, 10.331], [7.502, 1.329, 11.724], [1.689, 9.894, 7.367], [1.978, 3.761, 7.633], [10.392, 4.18, 11.732], [7.101, 8.435, 18.882], [3.549, 8.567, 6.087], [7.71, 10.076, 8.023], [1.887, 9.141, 10.917], [0.957, 5.368, 11.488], [2.926, 2.761, 8.502], [8.186, 3.61, 5.337], [1.425, 3.113, 6.248], [5.796, 9.14, 10.36], [8.635, 9.219, 11.887], [7.797, 10.462, 12.515], [6.164, 7.909, 11.378], [8.583, 2.436, 12.187], [5.083, 4.515, 11.495], [1.11, 6.581, 14.221], [9.304, 6.249, 5.594], [7.235, 2.443, 6.012], [7.643, 9.903, 6.413], [7.726, 0.898, 5.721], [8.916, 3.447, 9.728], [2.432, 4.791, 11.828], [0.268, 4.088, 5.677], [0.856, 7.983, 5.779], [8.369, 4.948, 22.61], [7.821, 6.953, 14.806], [1.825, 3.195, 22.234], [8.84, 4.201, 16.566], [8.367, 1.448, 22.606], [0.353, 10.196, 20.849], [9.74, 8.445, 21.135], [4.318, 1.76, 19.082], [4.197, 10.445, 12.916], [0.351, 3.197, 20.847], [3.774, 8.53, 13.65], [3.558, 2.751, 16.926], [1.781, 1.341, 18.897], [3.076, 10.203, 20.651], [2.397, 4.977, 17.01], [1.826, 10.196, 22.236], [1.826, 6.694, 22.23], [7.076, 6.695, 22.238], [6.971, 4.526, 18.59], [5.457, 3.237, 17.892], [4.492, 8.448, 21.132], [2.758, 6.42, 18.519], [3.12, 8.448, 22.602], [7.672, 10.367, 18.433], [7.654, 6.473, 18.715], [3.962, 8.258, 18.727], [7.072, 3.195, 22.235], [0.201, 7.744, 14.935], [8.693, 3.227, 18.397], [3.375, 10.448, 18.528], [0.677, 1.446, 22.662], [0.72, 5.21, 15.095], [3.12, 4.945, 22.601], [9.739, 1.446, 21.135], [0.433, 0.718, 17.468], [5.928, 8.449, 22.663], [5.602, 3.194, 20.844], [8.897, 6.72, 17.164], [9.42, 1.356, 18.962], [1.953, 9.982, 17.264], [5.479, 8.5, 17.126], [3.078, 6.697, 20.646], [2.652, 6.942, 14.387], [5.604, 6.697, 20.848], [4.487, 1.445, 21.135], [0.679, 4.948, 22.66], [5.984, 3.932, 16.118], [8.327, 10.196, 20.651], [7.075, 10.196, 22.235], [9.738, 4.946, 21.135], [8.37, 8.446, 22.608], [7.329, 5.363, 15.95], [0.679, 8.443, 22.661], [2.392, 3.271, 18.643], [0.219, 5.328, 17.336], [7.25, 9.461, 16.449], [1.21, 1.717, 15.619], [5.346, 10.308, 17.932], [9.408, 5.094, 19.044], [8.326, 6.696, 20.652], [0.354, 6.695, 20.841], [5.927, 4.946, 22.659], [7.089, 1.91, 18.064], [0.392, 3.193, 17.712], [4.491, 4.946, 21.13], [5.926, 1.445, 22.661], [3.073, 3.191, 20.648], [3.118, 1.447, 22.61], [4.215, 4.716, 18.931], [8.324, 3.199, 20.651], [1.506, 5.004, 19.261], [5.606, 10.197, 20.842], [0.486, 0.868, 14.817], [9.466, 9.673, 17.754], [4.461, 8.703, 15.536], [6.033, 1.804, 12.128], [3.973, 4.265, 14.274], [1.095, 7.087, 17.782], [0.471, 10.35, 12.542], [0.821, 0.733, 13.511], [10.01, 0.186, 15.484], [6.228, 6.572, 17.178], [2.529, 3.674, 15.201], [8.969, 8.533, 15.65]]}, "structure_after_r2SCAN": {"cell_angstrom": [10.5, 10.5, 28.0], "elements": "O O O Si O O Si Si O O O O O O Si O O Si Si O O O Si O O Si Si Si Si O O O Si Si O O O O O O O O O Si O Si O O O O O O Si Si Si O Si O Si O Si O O Si O Si Si O O O O O O O Hf O O O Hf O O O Hf O O O O Hf Hf Hf O Hf Hf Hf O Hf Hf O Hf O Hf Hf O O O Hf Hf O O O O O Hf O O O Hf O O O Hf Hf O Hf O Hf Hf O O O O O O O O O Hf O O O O O O O B O O O O O B O O O Pa Pa", "tags": "001010111011001110000110000011110101011110001100110011000111111100001100212122211211121222112121112111212212211112122212222121111112221122221212111111111111", "positions_angstrom": [[1.993, 1.491, 8.932], [4.124, 2.274, 7.535], [2.31, 8.674, 12.406], [9.264, 4.665, 6.01], [8.958, 9.419, 10.348], [5.684, 2.677, 5.503], [4.612, 9.957, 9.592], [3.594, 3.913, 11.313], [7.772, 1.143, 10.088], [8.797, 4.752, 7.565], [7.78, 8.003, 11.992], [0.854, 5.812, 9.896], [2.145, 7.383, 7.995], [10.11, 0.345, 8.687], [6.336, 5.148, 10.655], [10.002, 9.732, 12.813], [3.388, 3.617, 9.751], [0.971, 0.713, 7.924], [4.201, 2.12, 5.929], [4.209, 0.537, 5.567], [8.827, 8.846, 6.02], [3.543, 2.514, 12.124], [8.632, 0.042, 9.248], [0.707, 1.694, 6.642], [6.186, 9.282, 6.0], [2.077, 8.446, 6.762], [9.853, 7.606, 6.33], [4.667, 9.713, 6.388], [4.575, 1.282, 11.883], [5.28, 7.78, 12.532], [7.637, 4.829, 11.591], [6.554, 4.47, 9.202], [0.854, 7.152, 8.96], [8.88, 3.812, 11.332], [7.365, 2.613, 7.634], [6.26, 6.707, 10.326], [4.688, 10.034, 7.976], [3.24, 9.216, 10.004], [0.652, 6.637, 12.568], [0.871, 8.285, 10.103], [1.118, 0.068, 11.22], [10.065, 7.369, 7.956], [2.804, 2.816, 5.356], [7.881, 3.848, 8.552], [4.526, 0.917, 10.281], [7.496, 1.398, 11.678], [1.689, 9.894, 7.367], [1.978, 3.761, 7.633], [10.297, 4.355, 11.812], [7.462, 9.153, 18.685], [3.549, 8.567, 6.087], [7.71, 10.076, 8.023], [1.924, 9.171, 10.934], [0.923, 5.458, 11.491], [2.926, 2.761, 8.502], [8.186, 3.61, 5.337], [1.425, 3.113, 6.248], [5.879, 9.212, 10.319], [8.66, 9.342, 11.917], [7.661, 10.504, 12.466], [6.287, 7.975, 11.302], [8.621, 2.453, 12.169], [4.991, 4.695, 11.376], [1.287, 6.975, 14.039], [9.304, 6.249, 5.594], [7.235, 2.443, 6.012], [7.643, 9.903, 6.413], [7.726, 0.898, 5.721], [8.919, 3.502, 9.746], [2.369, 4.817, 11.891], [0.268, 4.088, 5.677], [0.856, 7.983, 5.779], [8.786, 5.654, 22.407], [8.36, 7.72, 14.636], [2.241, 3.901, 22.031], [9.166, 4.861, 16.436], [8.783, 2.155, 22.403], [0.77, 10.903, 20.646], [10.156, 9.152, 20.932], [4.737, 2.445, 18.884], [4.321, 10.544, 12.86], [0.768, 3.904, 20.644], [3.952, 8.678, 13.579], [3.936, 3.507, 16.76], [2.181, 2.043, 18.707], [3.493, 10.909, 20.448], [2.788, 5.743, 16.791], [2.242, 10.902, 22.033], [2.242, 7.401, 22.027], [7.493, 7.402, 22.035], [7.331, 5.218, 18.471], [5.829, 3.94, 17.682], [4.908, 9.154, 20.93], [3.162, 7.143, 18.32], [3.536, 9.154, 22.399], [8.128, 11.047, 18.198], [8.037, 7.153, 18.531], [4.391, 8.979, 18.545], [7.489, 3.902, 22.032], [0.746, 8.337, 14.746], [9.031, 3.914, 18.232], [3.768, 11.153, 18.283], [1.093, 2.153, 22.459], [0.832, 5.753, 15.064], [3.536, 5.652, 22.398], [10.156, 2.152, 20.932], [0.864, 1.549, 17.204], [6.345, 9.156, 22.46], [6.018, 3.901, 20.642], [9.313, 7.397, 16.992], [9.827, 2.07, 18.742], [2.371, 10.792, 16.96], [5.888, 9.178, 16.911], [3.495, 7.404, 20.444], [2.907, 6.847, 14.13], [6.021, 7.404, 20.645], [4.903, 2.152, 20.932], [1.095, 5.655, 22.457], [6.373, 4.717, 15.944], [8.744, 10.903, 20.448], [7.491, 10.902, 22.032], [10.154, 5.653, 20.932], [8.786, 9.152, 22.405], [7.77, 6.071, 15.723], [1.095, 9.15, 22.458], [2.793, 3.972, 18.46], [0.615, 6.024, 17.197], [7.707, 10.103, 16.267], [1.501, 2.45, 15.223], [5.625, 11.04, 17.493], [9.79, 5.778, 18.862], [8.743, 7.402, 20.449], [0.77, 7.402, 20.638], [6.344, 5.652, 22.456], [7.467, 2.59, 17.865], [0.836, 3.866, 17.484], [4.907, 5.652, 20.928], [6.342, 2.152, 22.458], [3.489, 3.898, 20.444], [3.535, 2.154, 22.407], [4.607, 5.424, 18.728], [8.74, 3.906, 20.448], [1.902, 5.71, 19.054], [6.022, 10.904, 20.639], [0.766, 1.524, 14.539], [9.927, 10.374, 17.585], [4.668, 8.861, 15.447], [6.05, 1.966, 12.035], [4.441, 4.38, 13.963], [1.482, 7.814, 17.636], [0.522, 10.66, 12.437], [0.952, 1.172, 13.238], [10.345, 0.868, 15.327], [6.684, 7.264, 16.968], [2.952, 4.493, 15.003], [9.508, 9.209, 15.546]]}, "run_times": ["melt and quench of 2 cells with the learned potential PET-MAD, 64 runs (156 atoms): 2,902 to 4,770 s each on 4 vCPUs (AMD EPYC).", "r²SCAN relaxation, 127 runs (156 atoms): 248 to 3,036 s each on 16 vCPUs (AMD EPYC, Intel Xeon).", "HSE06 single point, 4 runs (156 atoms): 382 to 562 s each on 16 vCPUs (AMD EPYC)."]}